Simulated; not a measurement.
{"formula": "BaMgPt2Si2", "space_group": "P-3m1", "property": "orbital make-up of the electronic states", "method": {"name": "r²SCAN, with Löwdin's projections of the states", "program": "our DFT code", "known_error": "In our tests on 61 crystals, our DFT code and VASP agreed within 0.05 eV on a centre and 1 point on a share nine times in ten, but another choice of orbitals often changes a share by 10 to 60% of itself, and typically moves a centre by 0.1 eV, or by 0.3 for an early metal's d and 0.7 for a metal's p."}, "notes": ["Our DFT code projects the states on free atoms' orbitals, made orthogonal by Löwdin's method, and our own script averages over energy, so counts and shares are approximate.", "A shell's centre is the mean energy of the middle 80% of its filled states, over all its element's atoms, and its marks are the means around their 10% and 90% points. Its count includes its share of the bonds, so a formally empty shell has one too.", "Energies are from the Fermi level, and states are counted down to −12 eV, or −17 for Ba 5p and Si 3p. A shell may have gaps between its marks, so its centre is a mean and needn't be a level. Weight in a distant band can pull a mark far out, and the centre too.", "Densities of states are of both spins, and are converged to about 5%, except beside narrow peaks and in dips. Those at the Fermi level are averaged over about 0.1 eV, so beside a steep edge they take in its tail.", "The rest of the states lies in shells that aren't named, such as most elements' outer s, or in no orbital, as between the atoms. Most metals' empty p shells aren't projected on, so their neighbours' counts and shares take in part of that weight.", "The empty d shell of Ba is projected on for the shares, and not for the counts.", "The d shell of Ba is wide enough to take in part of the neighbours' states, so its weight at the Fermi level can be too high.", "These states are calculated without spin–orbit coupling, which would split Ba 5p and Pt 5d."], "values": {"filled_shells": {"Ba 5p": {"electrons_per_atom": 6.0, "centre_eV": -13.61, "lower_mark_eV": -13.9, "upper_mark_eV": -13.1}, "Pt 5d": {"electrons_per_atom": 9.1, "centre_eV": -3.87, "lower_mark_eV": -5.7, "upper_mark_eV": -2.1}, "Si 3p": {"electrons_per_atom": 3.3, "centre_eV": -3.48, "lower_mark_eV": -6.6, "upper_mark_eV": -0.5}}, "states_at_the_fermi_level_per_eV_per_atom": 0.41, "mean_states_per_eV_per_atom_in_ranges_from_the_fermi_level": {"−1.5 to 0 eV": 0.43, "−0.3 to 0 eV": 0.47, "0 to 0.3 eV": 0.39, "0 to 1.5 eV": 0.37}, "shares_at_the_fermi_level_percent": {"Si 3p": 48, "Pt 5d": 20, "Ba 5d": 17, "the rest": 15}, "states_at_the_fermi_level_per_eV_per_atom_of_its_element": {"Ba 5d": 0.41, "Pt 5d": 0.25, "Si 3p": 0.59}}, "structure": {"cell": {"a": 4.277, "c": 7.752}, "sites": [["Ba", "1a", 0, 0, 0], ["Mg", "1b", 0, 0, 0.5], ["Pt", "2d", "1/3", "2/3", 0.3322], ["Si", "2d", "1/3", "2/3", 0.6781]], "relaxed_in": "r²SCAN", "starting_structure": "a calculated one from the Alexandria database"}, "ground_state": {"method": "r²SCAN", "program": "our DFT code", "energy_above_hull_meV_per_atom": 53, "magnetic_order": "none"}, "notes_on_the_results": {"notes": ["Within 1.5 eV of the Fermi level the density of states, per eV and atom and averaged over about 0.1 eV, is highest (0.50) at −0.70 eV. Within 1.5 eV of the Fermi level it is lowest (0.25) at the upper end of that range."]}, "run_times": {"this_property": ["Our DFT code, r²SCAN single point with density of states, 2 runs (6 atoms, 500 k-points, 2,916-point k-mesh for the density of states): 11 to 12 s each on 16 vCPUs (AMD EPYC).", "Of these, the runs added for the analysis of the shells (methods run: r²SCAN) used 2.9 vCPU-minutes.", "Of these, the runs added for the analysis of the Fermi level (methods run: r²SCAN) used 3.2 vCPU-minutes.", "A calculation may also rest on runs that weren't added for it."]}}